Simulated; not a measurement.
{"formula": "NaAg2", "space_group": "Fd-3m", "property": "surface energy and work function", "of": {"face": "(1 1 1)", "terminations": ["Ag, with Na at 0.57 Å beneath it as cut", "Na, with 3 Ag at 1.71 Å beneath it as cut"]}, "method": {"name": "r²SCAN on a slab", "program": "dft", "known_error": "In our r²SCAN tests, work functions were 0.2 eV too low on average and up to 0.7 (37 faces of 16 crystals), and five elements' mean surface energies within 21% of measurement; compounds' are untested."}, "notes": ["The surface stress is rough: in our test on one face of a metal, it went from 0.8 to 1.9 N/m with the mesh and the thickness.", "The cut breaks 33.2 Na–Ag (3.28 Å), 11.1 Ag–Ag (2.80 Å) and 11.1 Na–Na (3.43 Å) bonds per nm², for the two new faces together.", "The slab's two sides differ, so its energy and stress are their means, and any pair of numbers is in the order of the terminations.", "The slab is bare and stoichiometric. A learned potential (PET-OMat) chose its cut and starting positions, from which r²SCAN relaxed it, with its middle held. A reconstruction may have been missed, and no other thickness was tried."], "caution": "The crystal's structure or ground state is in some doubt; see the notes after the results.", "structure": {"origin_choice": 2, "cell": {"a": 7.916}, "sites": [["Na", "8a", 0.125, 0.125, 0.125], ["Ag", "16d", 0.5, 0.5, 0.5]], "relaxed_in": "r²SCAN", "starting_structure": "a measured one from the Crystallography Open Database", "slab": {"atoms": 18, "thickness_A": 13.7, "surface_cell": {"a": 5.6, "b": 5.6, "gamma": 120.0}}}, "values": {"mean_surface_energy_J_per_m2": 0.69, "work_function_eV": [3.45, 2.43], "mean_tensile_surface_stress_averaged_over_directions_N_per_m": 0.7, "outer_atoms_move_out_from_slab_middle_A": [{"Ag": -0.06}, {"Na": -0.17}]}, "ground_state": {"method": "r²SCAN", "program": "dft", "energy_above_hull_meV_per_atom": 0, "magnetic_order": "none"}, "notes_on_the_results": {"notes": ["Another cut of this face gives 0.68 J/m².", "The remaining notes are on the crystal's structure and ground state.", "Learned potentials relaxed some other structures of this formula and put them higher, and DFT didn't calculate them, so one may still be lower."]}, "run_times": {"this_property": ["The learned potential PET-OMat, first guess at the structure, which DFT may not use (6 atoms): 8 s on 4 vCPUs (Intel Xeon).", "The learned potential PET-OMat, screening and relaxations of candidate slabs, 3 runs (at most 112 atoms): from 38 s (1 face) to 1.9 min (7 faces) on 16 vCPUs (AMD EPYC), summing to 3.2 min.", "r²SCAN relaxation in a fixed cell, 6 runs (cell with vacuum): from 19 s (18 atoms, 49 k-points, 4 steps) to 70 s (48 atoms, 28 k-points, 3 steps) on 16 vCPUs (AMD EPYC), summing to 3.9 min.", "r²SCAN single point, 8 runs: from 15 s (18 atoms, 100 k-points, cell with vacuum) to 79 s (36 atoms, 60 k-points, cell with vacuum) on 16 vCPUs (AMD EPYC), summing to 6.2 min.", "r²SCAN single point, 3 runs (6 atoms): from 37 s (1,500 k-points) to 67 s (1,680 k-points) on 4 vCPUs (AMD EPYC), summing to 2.4 min.", "Together these used 3.7 vCPU-hours.", "These runs were for 6 cuts of its faces together."]}}